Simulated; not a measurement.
{"formula": "SnWF5", "space_group": "C2/c", "property": "Mössbauer parameters", "of": {"nucleus": "119Sn"}, "method": {"name": "r²SCAN", "program": "dft", "known_error": "In our tests its isomer shifts missed 27 measured ones by 0.12 mm/s on average, and its splittings were typically a quarter off, and too large for tin(II)."}, "notes": ["Those differ slightly, which adds to the error of any difference between the runs, and can by itself fail a check.", "The parameters are for atoms at rest. Velocities are for the γ ray of 23.87 keV. They are calculated without the U, on the structure and in the magnetic order that r²SCAN+U gave. The splitting has the sign of eQVzz, for the excited level's tabulated quadrupole moment Q of −132 mb (Stone, IAEA, INDC(NDS)-0833, 2021).", "The hyperfine field rests on the calculated magnetic order, leaves out its orbital and dipolar parts, and isn't given as a value. At Sb in Pd₂MnSb it was 15% too large (Phys. Rev. C 13, OSTI 7362589).", "The isomer shift is against CaSnO₃ or SnO₂, from the density at the nucleus by a straight line that is fitted to the measured shifts of 27 sites. How well it ranks similar crystals hasn't been tested.", "Spin–orbit coupling is left out, which can move the gradients at and beside Sn and W. In our tests it moved some heavy elements' by next to nothing, and Bi's in Bi₂Se₃ by over half.", "The gradients are those of the magnetic state, whose order, uneven filling of the orbitals or slight distortion can give a site a gradient or an asymmetry that the structure's symmetry forbids.", "The remaining notes are on the crystal's structure and ground state.", "The gap in r²SCAN+U may be too narrow, but a U on Mo or W can also open a gap in a crystal that is really a metal.", "The magnetic orders were compared without spin–orbit coupling, which is strong on W, and can change which is lowest.", "r²SCAN+U can choose the wrong magnetic order, or give one to a crystal that really has none."], "caution": "The crystal's structure or ground state is in some doubt; see the notes after the results.", "values": {"sites": {"Sn": {"isomer_shift_mm_per_s": 3.98, "quadrupole_splitting_mm_per_s": 1.33, "Vzz_1e21_V_per_m2": -15.0, "asymmetry": 0.65, "Vzz_axis": "along b", "contact_hyperfine_field_T": null}}}, "structure": {"cell": {"a": 7.328, "b": 7.506, "c": 7.778, "beta": 97.89}, "sites": [["Sn", "4e", 0, 0.4608, 0.25], ["W", "4a", 0, 0, 0], ["F", "4e", 0, 0.8979, 0.25], ["F", "8f", 0.1036, 0.2346, 0.1218], ["F", "8f", 0.2745, 0.0698, 0.5091]], "relaxed_in": "r²SCAN+U (U = 3 eV on W)", "starting_structure": "a calculated one from the Alexandria database"}, "ground_state": {"method": "r²SCAN+U", "program": "dft", "energy_above_hull_meV_per_atom": 25, "magnetic_order": "antiferromagnetic"}, "notes_on_the_results": {"notes": ["At Sn the calculation gives a contact hyperfine field of zero.", "By Löwdin's projections, Sn's valence shell holds 1.85 s and 0.99 p electrons, of which the p orbital along the axis of Vzz holds 0.41 electrons, and the two across it 0.29 each on average. These counts move charge from anions to cations, so they compare only between sites with like neighbours, and to about 0.03 electron. In our tests an imbalance of under 0.2 electron followed the gradient poorly. In a few test crystals an s electron was worth about +3.6 mm/s of shift, and a p electron −0.4.", "The remaining notes are on the crystal's structure and ground state.", "The crystal's relaxation moved far from the starting structure.", "The lowest calculated mixture of competing phases rests on the fitted energy of W, with which that metal's compounds are usually off by 0.1 eV for each of its atoms, and seldom by over 0.3. Alloys and other metal-rich compounds of W are left out in r²SCAN+U, and one of them might lower the mixture."]}, "run_times": {"this_property": ["r²SCAN single point, 2 runs (28 atoms, spin-polarised): 8 s (24 k-points) and 23 s (90 k-points) on 16 vCPUs (AMD EPYC).", "r²SCAN single point with electric field gradients (28 atoms, 90 k-points, spin-polarised): 48 s on 16 vCPUs (Intel Xeon).", "r²SCAN single point (28 atoms, 90 k-points, spin-polarised): 32 s on 16 vCPUs (AMD EPYC).", "Together these used 30 vCPU-minutes."]}}